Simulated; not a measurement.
{"material": "amorphous SiO₂/largely crystalline HfO₂ with an oxide layer of 75% Ca and 25% Sc", "family": "dipole layers between amorphous silica and largely crystalline hafnia", "design": {"dopant": "Ca", "codopant": "Sc", "share": 25}, "added_cations_1e14_per_cm2": {"Ca": 5.44, "Sc": 1.81}, "method": "Learned potentials made this structure. NEP89 quenched the two films, and PET-MAD relaxed them, and then, with every mass set to 25 u, melted the middle of the stack at 5000 K, held it at 3200 K for 4.5 ps, cooled it to 1400 K in 9 ps and then to 100 K, and relaxed it. r²SCAN at 500 eV (PAW, Γ point, dipole correction) then relaxed it for up to 12 steps, towards 0.12 eV/Å. Atoms tagged 0 stayed where the potentials put them, and those tagged 2 moved as one body. The undoped stacks' and crystalline oxides' values were calculated beforehand in the DFT code, with the same PAW files. A threshold shift is the vacuum step of a blank, which is the same stack with a layer of HfO₂, less this stack's.", "check_against_measurements": "This method missed its check: for six elements, differences between mean shifts were 0.32 V off, where 0.25 was allowed and predicting no change gives 0.44. That supports a large change's direction, and not its size. The other quantities are unchecked. No measured shift was compared for Ca. Measured with Sc alone, in other stacks: −0.05 V for a whole film of its oxide, with fixed charge taken out (Adachi et al., ECS Transactions 11(4), 157, 2007).", "limits": "There is no silicon channel, gate metal or fixed charge, and the layer was put at the interface by hand. The potentials have no explicit long-range electrostatics. PET-MAD's energies favour large dipoles more than r²SCAN's do, so it probably exaggerates differences between layers. The slab's free faces can set its gap. The melt's height is fixed by an assumed volume for each oxide, which the added thickness mostly repeats.", "note": "This is one small glass. Its step scatters from glass to glass by 0.6 to 1.2 V, depending on the layer, so only the mean of many is a prediction. A state's shares are as the DFT code divides it among the atoms, and another division would give other shares.", "zero_of_the_shifts": "The blank only adds HfO₂ to HfO₂, which should shift nothing, yet its vacuum step lies 0.26 ± 0.05 V from that of the stack with no layer, for an unknown cause. So the zero of these shifts is unsure by about that much, and those from the blank were mostly more negative than the measured ones.", "threshold_shift_of_all_cells_V": {"mean": -0.64, "standard_error": 0.078, "cells": 128, "mean_from_the_stack_with_no_layer": -0.376}, "r2SCAN": {"vacuum_step_hafnia_less_silica_eV": -1.409, "slab_gap_eV": 4.196, "highest_filled_state_shares": {"O": 0.94, "Si": 0.04, "Hf": 0.0, "Ca": 0.02, "Sc": 0.0}, "lowest_empty_state_shares": {"O": 0.55, "Si": 0.02, "Hf": 0.28, "Ca": 0.13, "Sc": 0.03}, "threshold_shift_V": -0.59, "largest_force_left_eV_per_angstrom": 0.108, "dopants": {"Ca": {"effective_coordination_number": 4.3, "oxygen_bond_angstrom": 2.311, "share_of_its_oxygens_on_Si": 0.48, "share_of_its_oxygens_on_Hf": 0.6}, "Sc": {"effective_coordination_number": 5.01, "oxygen_bond_angstrom": 2.072, "share_of_its_oxygens_on_Si": 0.1, "share_of_its_oxygens_on_Hf": 0.9}}, "Si_O_Si_bridges": 43, "oxygens_on_one_Si": 10, "O_O_bonds": 0}, "HSE06_on_that_structure": {"vacuum_step_hafnia_less_silica_eV": -1.537, "slab_gap_eV": 5.255}, "structure_from_the_learned_potentials": {"cell_angstrom": [10.5, 10.5, 29.0], "elements": "O O O O Si O O Si O O O Si O O Si O O Si O O O O O O O O O O Si O Si O Si O O Si O Si O O O O Si O Si O O Si O O Si Si Si O O Si O O O O O Si Si O Si Si O Si Si Si O O O O O O O O O O O Hf Hf O Hf Hf O O O O O O O O O O O O O Hf O Hf O Hf O O O Hf O O O O Hf O O O O O Hf O Hf O Hf Hf Hf Hf Hf Hf Hf Hf O O O Hf Hf O O Hf O O O Hf O Hf O Ca O O Ca O Ca Ca O O O O Ca Sc Sc O Ca", "tags": "10111101010011110011001101001001100010001001010101010111000000010100100111211111222121211122212122222212121112221111221211211111212212222222111211111111111111111", "positions_angstrom": [[0.895, 1.911, 10.017], [8.316, 8.392, 5.59], [5.206, 4.795, 12.416], [0.845, 0.983, 14.785], [10.34, 10.288, 15.281], [8.035, 5.075, 12.724], [6.318, 6.711, 5.411], [2.319, 0.729, 13.998], [1.421, 1.264, 5.665], [6.655, 0.644, 10.391], [6.534, 1.057, 6.09], [5.37, 5.598, 6.103], [4.57, 9.512, 10.448], [4.373, 5.209, 9.821], [8.82, 8.906, 11.552], [0.27, 3.371, 12.085], [9.181, 1.003, 5.731], [1.27, 0.757, 8.962], [7.914, 9.959, 12.393], [9.052, 1.452, 11.28], [0.269, 9.429, 5.866], [5.67, 9.144, 5.898], [8.432, 7.522, 12.297], [3.299, 7.488, 9.206], [2.613, 5.385, 7.706], [6.726, 6.128, 10.711], [7.86, 4.992, 8.267], [8.038, 2.604, 7.448], [5.206, 5.75, 11.119], [3.978, 0.631, 5.866], [2.709, 4.539, 6.322], [9.265, 6.048, 10.345], [3.696, 8.194, 10.608], [3.137, 3.019, 6.619], [5.168, 0.045, 8.163], [8.206, 8.943, 8.49], [1.467, 9.932, 9.867], [0.126, 0.5, 6.249], [1.202, 4.577, 5.73], [2.591, 0.856, 8.035], [10.457, 9.845, 16.852], [9.595, 8.329, 7.912], [6.825, 8.054, 6.173], [4.496, 7.15, 11.563], [2.78, 1.459, 6.534], [2.925, 2.208, 13.852], [8.992, 4.563, 5.928], [8.141, 6.106, 11.509], [10.44, 6.802, 5.937], [4.29, 1.64, 10.363], [10.389, 5.257, 6.41], [1.374, 9.63, 11.45], [3.793, 6.082, 8.547], [1.86, 0.243, 12.49], [9.33, 3.536, 9.841], [7.569, 0.944, 11.692], [3.939, 5.173, 5.434], [8.042, 10.459, 7.925], [7.034, 8.044, 7.802], [0.086, 0.824, 7.861], [4.993, 6.322, 7.504], [9.786, 8.22, 6.296], [7.77, 4.099, 6.918], [8.258, 8.858, 10.068], [9.235, 4.966, 9.137], [5.117, 0.431, 9.78], [6.305, 4.276, 6.259], [5.329, 0.082, 6.54], [10.17, 2.6, 10.859], [7.97, 1.132, 6.813], [10.423, 5.112, 8.045], [2.43, 8.401, 11.643], [8.778, 0.274, 15.156], [9.897, 3.532, 19.886], [5.742, 7.015, 23.534], [6.974, 3.355, 19.382], [4.754, 5.395, 17.791], [6.857, 0.075, 18.866], [4.513, 0.017, 19.973], [4.648, 1.778, 17.706], [8.505, 1.764, 21.772], [1.785, 8.761, 23.161], [4.371, 0.012, 22.062], [4.525, 3.555, 19.923], [9.619, 3.514, 22.061], [5.838, 5.236, 19.39], [5.783, 5.258, 21.578], [7.429, 1.909, 16.801], [8.82, 8.841, 18.518], [10.276, 4.112, 17.496], [8.184, 7.01, 23.587], [2.933, 0.012, 23.585], [3.256, 5.262, 21.773], [9.476, 1.497, 18.154], [0.492, 7.014, 23.533], [4.548, 8.709, 17.861], [5.742, 3.511, 23.536], [0.535, 8.76, 21.576], [2.933, 3.511, 23.589], [1.784, 5.261, 23.161], [8.184, 0.011, 23.585], [7.037, 8.76, 23.162], [9.924, 6.93, 19.972], [1.785, 1.759, 23.161], [2.072, 5.455, 18.655], [0.533, 5.262, 21.575], [10.277, 10.486, 20.017], [0.129, 8.68, 19.316], [4.506, 6.998, 19.942], [3.256, 1.763, 21.772], [8.507, 8.761, 21.772], [8.504, 5.263, 21.771], [0.962, 7.676, 16.132], [0.617, 5.881, 15.084], [6.263, 3.725, 14.911], [8.024, 6.451, 15.361], [8.184, 3.513, 23.588], [5.783, 1.754, 21.579], [0.249, 5.292, 19.138], [0.532, 1.753, 21.577], [6.554, 5.413, 14.037], [6.852, 7.102, 19.093], [7.036, 1.76, 23.163], [7.987, 7.266, 17.482], [5.679, 8.867, 19.421], [8.388, 3.208, 18.028], [0.443, 1.764, 19.458], [9.504, 5.159, 15.892], [4.37, 3.513, 22.065], [5.591, 1.709, 19.358], [2.933, 7.011, 23.586], [5.784, 8.759, 21.578], [1.682, 8.291, 18.143], [9.621, 0.012, 22.06], [7.036, 5.261, 23.163], [3.256, 8.762, 21.772], [0.493, 3.514, 23.531], [4.371, 7.014, 22.062], [5.743, 0.013, 23.534], [0.492, 0.012, 23.533], [1.997, 1.732, 18.393], [8.273, 10.498, 17.335], [0.224, 8.848, 14.606], [9.621, 7.012, 22.06], [6.842, 1.761, 12.879], [7.558, 8.546, 14.34], [3.157, 10.136, 14.823], [7.886, 5.14, 17.596], [3.724, 8.026, 14.014], [10.372, 9.157, 11.732], [3.33, 3.575, 17.966], [0.919, 3.412, 14.028], [5.745, 7.211, 14.114], [7.289, 8.877, 16.516], [10.042, 6.752, 17.369], [2.845, 7.294, 15.976], [3.293, 0.048, 17.328], [3.474, 6.987, 18.023], [7.609, 2.305, 14.792], [9.229, 3.438, 14.978], [4.629, 2.56, 12.335]]}, "structure_after_r2SCAN": {"cell_angstrom": [10.5, 10.5, 29.0], "elements": "O O O O Si O O Si O O O Si O O Si O O Si O O O O O O O O O O Si O Si O Si O O Si O Si O O O O Si O Si O O Si O O Si Si Si O O Si O O O O O Si Si O Si Si O Si Si Si O O O O O O O O O O O Hf Hf O Hf Hf O O O O O O O O O O O O O Hf O Hf O Hf O O O Hf O O O O Hf O O O O O Hf O Hf O Hf Hf Hf Hf Hf Hf Hf Hf O O O Hf Hf O O Hf O O O Hf O Hf O Ca O O Ca O Ca Ca O O O O Ca Sc Sc O Ca", "tags": "10111101010011110011001101001001100010001001010101010111000000010100100111211111222121211122212122222212121112221111221211211111212212222222111211111111111111111", "positions_angstrom": [[0.854, 1.872, 10.041], [8.316, 8.392, 5.59], [5.082, 4.676, 12.346], [0.631, 0.702, 14.759], [10.126, 9.987, 15.232], [7.927, 4.98, 12.72], [6.318, 6.711, 5.411], [2.143, 0.536, 14.026], [1.421, 1.264, 5.665], [6.625, 0.576, 10.33], [6.534, 1.057, 6.09], [5.37, 5.598, 6.103], [4.54, 9.474, 10.457], [4.335, 5.161, 9.783], [8.762, 8.829, 11.554], [0.198, 3.303, 12.113], [9.181, 1.003, 5.731], [1.27, 0.757, 8.962], [7.858, 9.9, 12.366], [8.965, 1.436, 11.266], [0.269, 9.429, 5.866], [5.67, 9.144, 5.898], [8.34, 7.452, 12.301], [3.29, 7.483, 9.186], [2.613, 5.385, 7.706], [6.669, 6.056, 10.719], [7.86, 4.992, 8.267], [8.038, 2.604, 7.448], [5.142, 5.679, 11.091], [3.978, 0.631, 5.866], [2.709, 4.539, 6.322], [9.226, 6.016, 10.373], [3.668, 8.158, 10.601], [3.137, 3.019, 6.619], [5.168, 0.045, 8.163], [8.206, 8.943, 8.49], [1.436, 9.904, 9.837], [0.126, 0.5, 6.249], [1.202, 4.577, 5.73], [2.591, 0.856, 8.035], [10.25, 9.512, 16.792], [9.595, 8.329, 7.912], [6.825, 8.054, 6.173], [4.444, 7.084, 11.539], [2.78, 1.459, 6.534], [2.748, 2.025, 13.974], [8.992, 4.563, 5.928], [8.079, 6.023, 11.52], [10.44, 6.802, 5.937], [4.237, 1.578, 10.381], [10.389, 5.257, 6.41], [1.312, 9.557, 11.405], [3.793, 6.082, 8.547], [1.776, 0.162, 12.464], [9.33, 3.526, 9.825], [7.497, 0.872, 11.65], [3.939, 5.173, 5.434], [8.042, 10.459, 7.925], [7.034, 8.044, 7.802], [0.086, 0.824, 7.861], [4.993, 6.322, 7.504], [9.786, 8.22, 6.296], [7.77, 4.099, 6.918], [8.229, 8.811, 10.061], [9.235, 4.966, 9.137], [5.077, 0.391, 9.774], [6.305, 4.276, 6.259], [5.329, 0.082, 6.54], [10.112, 2.565, 10.859], [7.97, 1.132, 6.813], [10.423, 5.112, 8.045], [2.374, 8.335, 11.604], [8.56, -0.039, 15.112], [9.581, 3.184, 19.783], [5.429, 6.652, 23.433], [6.674, 3.025, 19.274], [4.458, 5.032, 17.694], [6.559, -0.261, 18.788], [4.204, -0.342, 19.861], [4.345, 1.428, 17.618], [8.192, 1.4, 21.671], [1.472, 8.397, 23.059], [4.058, -0.351, 21.96], [4.213, 3.2, 19.816], [9.306, 3.151, 21.96], [5.522, 4.887, 19.299], [5.47, 4.895, 21.477], [7.135, 1.595, 16.727], [8.537, 8.524, 18.435], [10.006, 3.79, 17.409], [7.871, 6.647, 23.485], [2.619, -0.352, 23.484], [2.943, 4.899, 21.672], [9.184, 1.166, 18.063], [0.178, 6.65, 23.431], [4.285, 8.342, 17.769], [5.429, 3.148, 23.435], [0.221, 8.397, 21.474], [2.62, 3.148, 23.487], [1.471, 4.898, 23.059], [7.87, -0.352, 23.484], [6.724, 8.397, 23.061], [9.61, 6.585, 19.871], [1.472, 1.396, 23.06], [1.781, 5.096, 18.574], [0.22, 4.899, 21.473], [9.976, 10.131, 19.912], [-0.153, 8.328, 19.23], [4.198, 6.638, 19.838], [2.942, 1.4, 21.671], [8.194, 8.398, 21.67], [8.191, 4.899, 21.669], [0.701, 7.365, 16.057], [0.374, 5.563, 15.046], [6.045, 3.529, 14.817], [7.8, 6.21, 15.299], [7.87, 3.15, 23.487], [5.47, 1.39, 21.477], [-0.035, 4.954, 19.064], [0.219, 1.389, 21.475], [6.374, 5.236, 13.986], [6.56, 6.752, 19.004], [6.722, 1.396, 23.061], [7.717, 6.951, 17.412], [5.399, 8.521, 19.325], [8.11, 2.89, 17.946], [0.136, 1.414, 19.368], [9.238, 4.86, 15.828], [4.057, 3.15, 21.964], [5.287, 1.368, 19.265], [2.62, 6.648, 23.485], [5.47, 8.396, 21.477], [1.428, 7.94, 18.089], [9.308, -0.351, 21.958], [6.722, 4.898, 23.062], [2.942, 8.398, 21.67], [0.179, 3.15, 23.429], [4.058, 6.65, 21.96], [5.43, -0.351, 23.433], [0.178, -0.351, 23.431], [1.695, 1.374, 18.323], [7.983, 10.18, 17.269], [0.036, 8.566, 14.526], [9.308, 6.649, 21.958], [6.668, 1.624, 12.813], [7.321, 8.364, 14.28], [2.962, 9.896, 14.803], [7.639, 4.82, 17.485], [3.496, 7.792, 13.991], [10.319, 9.068, 11.699], [3.021, 3.208, 17.84], [0.743, 3.208, 14.09], [5.527, 7.009, 14.094], [7.005, 8.569, 16.452], [9.78, 6.444, 17.304], [2.582, 6.998, 15.894], [2.996, -0.325, 17.328], [3.182, 6.635, 17.946], [7.349, 2.06, 14.748], [8.99, 3.138, 14.918], [4.442, 2.45, 12.383]]}, "run_times": ["melt and quench of 2 cells with the learned potential PET-MAD, 64 runs (161 atoms): 2,062 to 7,058 s each on 4 vCPUs (AMD EPYC, Intel Xeon).", "r²SCAN relaxation, 128 runs (161 atoms): 92 to 856 s each on 16 vCPUs (AMD EPYC, Intel Xeon).", "HSE06 single point, 4 runs (161 atoms): 427 to 442 s each on 16 vCPUs (AMD EPYC)."]}